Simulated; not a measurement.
{"formula": "Cs2NaCaF6", "space_group": "Fm-3m", "property": "plasma frequency and Fermi velocity", "method": {"name": "r²SCAN", "program": "The DFT code and BoltzTraP2 26.3.1", "known_error": "In our tests on 28 metals, its plasma frequencies missed the measured ones by 13% in the median and were mostly too high, most of all in the magnets Fe and FeSn, at 1.7 and 2.6 times the measured."}, "notes": ["BoltzTraP2 interpolated the bands from 286 irreducible k-points. The sums over the Fermi surface are at 300 K, without spin–orbit coupling. The plasma frequency is Drude's, unscreened. All electrons are taken to have one mean free path λ, which isn't calculated. Correlations that make electrons heavier are left out.", "These are the figures of the magnetic order that is given, and can change much with that order.", "The remaining notes are on the crystal's structure and ground state.", "r²SCAN can give a metal moments that are too large, or that the real one lacks, and can choose the wrong order."], "caution": "The crystal's structure or ground state is in some doubt; see the notes after the results.", "values": {"plasma_frequency_eV": 0.9, "rms_fermi_velocity_1e5_m_per_s": 0.57, "resistivity_times_mean_free_path_1e-16_ohm_m2": 37.8, "spin_polarisation_of_current_percent": -100}, "structure": {"cell": {"a": 9.03}, "sites": [["Cs", "8c", 0.25, 0.25, 0.25], ["Na", "4a", 0, 0, 0], ["Ca", "4b", 0.5, 0.5, 0.5], ["F", "24e", 0.2525, 0, 0]], "relaxed_in": "r²SCAN", "starting_structure": "a calculated one from the Alexandria database"}, "ground_state": {"method": "r²SCAN", "program": "dft", "energy_above_hull_meV_per_atom": 75, "magnetic_order": "ferromagnetic", "kind_of_order_is_decided_in_this_method": false}, "notes_on_the_results": {"notes": ["The mean plasma frequency is 0.00 eV for the majority spin and 0.90 eV for the minority spin, which add in squares. In these sums the two spins have 0.00 and 1.74 states per eV and atom. With one relaxation time, the current's spin polarisation is 100%, in favour of the minority spin.", "The remaining notes are on the crystal's structure and ground state.", "The magnetic order is undecided, since the lowest states are too close to rank with confidence.", "The crystal's carriers and moments are those of holes in its anions' p bands. A functional without exact exchange spreads such holes too far, and so can a hybrid on the same symmetric structure. A real crystal would probably trap them, on single anions or in bonds between two, and not be a magnetic metal."]}, "run_times": {"this_property": ["r²SCAN single point with band energies (10 atoms, 8×8×8 k-mesh, bands at 22 k-points, spin-polarised): 20 s on 4 vCPUs (Intel Xeon).", "r²SCAN single point with band energies, 6 runs (10 atoms, 8×8×8 k-mesh, spin-polarised): from 6 s (bands at 56 k-points) to 41 s (bands at 320 k-points) on 16 vCPUs, summing to 2.4 min.", "BoltzTraP2, band interpolation and Boltzmann transport, 4 runs (10 atoms, 18 bands): from 8 s (56 irreducible k-points) to 11 s (286 irreducible k-points) on 4 vCPUs (Intel Xeon), summing to 38 s.", "Together these used 42 vCPU-minutes."]}}